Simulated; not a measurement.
{"material": "amorphous Al₀.₈Mg₀.₂O₁.₄ on GaN", "family": "amorphous insulators on GaN and silicon carbide", "design": {"channel": "GaN", "host": "Al", "guest": "Mg", "share": 0.2, "nitrogen": 0}, "what": "one periodic stack of amorphous Al₀.₈Mg₀.₂O₁.₄ and GaN(0001), with two interfaces", "formula": "Al44Ga120Mg11H18N120O86", "method": "Quenched from the melt with the learned potential PET-MAD, and partly relaxed in r²SCAN with the channel's inner planes held. The barriers use this stack's line-up, HSE06 edges for the channel, and dielectric-dependent PBE0 edges for the vibrating glass. The channel is two mirrored halves, whose backs are capped with hydrogen and face each other across a gap.", "check_against_measurements": {"summary": "Barriers for holes were compared with 18 photoemission values from three groups, mostly of simple oxides on GaN. A change of insulator within one group's values was 0.63 eV off, against 1.03 eV for predicting no change, but among the metal oxides alone it was hardly better than predicting no change. Barriers for electrons failed the same check (1.6 eV off, no better than no change), and oxynitrides, the interface's own dipole and the other properties are unchecked.", "properties": {"barrier for holes": {"bar": "missed, with an error in a change of 0.63 eV, where 0.5 was allowed and predicting no change gives 1.03", "least_change_taken_as_resolved": "0.65 eV"}}, "failed": {"barrier for electrons": "an error in a change of 1.63 eV, against a bar of 0.50 and 1.60 for predicting no change"}}, "known_limit": "Against 12 measured cases on GaN and SiC, ten of this method's conduction edges were within about 0.8 eV, as often high as low. MgO's was about 3 eV too low, and that of an oxide of Al and Ti 1.5 eV too high. So a change in the barrier for electrons between insulators was no better than predicting none.", "caveats": ["By our own rule, a cell is partly crystallised if its cations' strongest Bragg peak is over half a perfect crystal's. Glassy ones have 0.15 to 0.4 of it, and some lie between.", "The hybrid's gaps of these glasses can miss those of real films by about 2 eV either way. Silica's is 9.9 eV against a measured 8.9 (Afanas'ev and Stesmans, 2000), and MgO's barriers on GaN are 2.3 eV for holes and 0.1 for electrons, against a measured 1.2 and 2.8 (Supardan and colleagues, 2019)."], "against_photoemission": "This very pair wasn't compared. In the check's Al₂O₃ on GaN, the insulator's conduction edge over the channel's valence edge is 0.13 eV above the median of 3 series of measurements (whose values span 0.8 eV), and the barrier for holes is within 0.1 eV of the median of 2 series of measurements (whose values span 0.8 eV). This design may miss by another amount.", "quench_ps": 13.8, "partly_crystallised": false, "strongest_bragg_peak_of_the_cations": 0.21, "barriers_ev": {"electrons": 2.435, "holes": 1.393}, "r2scan_gap_at_one_k_point_ev": 1.265, "largest_force_left_ev_angstrom": 0.109, "structure_from_learned_potential": {"lattice_angstrom": [[9.567, 5.524, 0.0], [-9.567, 5.524, 0.0], [0.0, 0.0, 46.178]], "sites_fractional": [["Ga", 0.0099, 0.4996, 0.6063], ["Ga", 0.1713, 0.8343, 0.608], ["Ga", 0.0018, 0.9929, 0.6106], ["Ga", 0.1687, 0.3274, 0.6065], ["Ga", 0.3387, 0.6683, 0.6075], ["Ga", 0.342, 0.1786, 0.6065], ["Ga", 0.5075, 0.508, 0.6069], ["Ga", 0.6734, 0.8384, 0.6092], ["Ga", 0.5066, 0.0029, 0.6071], ["Ga", 0.6681, 0.3371, 0.6059], ["Ga", 0.8431, 0.6639, 0.6121], ["Ga", 0.8389, 0.1682, 0.6047], ["N", 0.1741, 0.6707, 0.5936], ["N", 0.3384, 0.0046, 0.5952], ["N", 0.1671, 0.1593, 0.5937], ["N", 0.3354, 0.499, 0.5939], ["N", 0.5061, 0.8353, 0.5935], ["N", 0.5046, 0.3417, 0.5918], ["N", 0.6797, 0.6733, 0.5959], ["N", 0.8386, 0.9995, 0.5942], ["N", 0.6712, 0.1708, 0.593], ["N", 0.8419, 0.5016, 0.5943], ["N", 0.0029, 0.8276, 0.5943], ["N", 0.0052, 0.3323, 0.5921], ["Ga", 0.1678, 0.6676, 0.5514], ["Ga", 0.3336, 0.0004, 0.5519], ["Ga", 0.1658, 0.1646, 0.5516], ["Ga", 0.3333, 0.4997, 0.5514], ["Ga", 0.5011, 0.8336, 0.5514], ["Ga", 0.5002, 0.3344, 0.5504], ["Ga", 0.6697, 0.6683, 0.5524], ["Ga", 0.8343, 0.999, 0.5517], ["Ga", 0.667, 0.1674, 0.5509], ["Ga", 0.8348, 0.5014, 0.5518], ["Ga", 0.9998, 0.8321, 0.5523], ["Ga", 0.0007, 0.3334, 0.5505], ["N", 0.0, 0.5, 0.5375], ["N", 0.1667, 0.8333, 0.5375], ["N", 0.0, 0.0, 0.5375], ["N", 0.1667, 0.3333, 0.5375], ["N", 0.3333, 0.6667, 0.5375], ["N", 0.3333, 0.1667, 0.5375], ["N", 0.5, 0.5, 0.5375], ["N", 0.6667, 0.8333, 0.5375], ["N", 0.5, 0.0, 0.5375], ["N", 0.6667, 0.3333, 0.5375], ["N", 0.8333, 0.6667, 0.5375], ["N", 0.8333, 0.1667, 0.5375], ["Ga", 0.0, 0.5, 0.4951], ["Ga", 0.1667, 0.8333, 0.4951], ["Ga", 0.0, 0.0, 0.4951], ["Ga", 0.1667, 0.3333, 0.4951], ["Ga", 0.3333, 0.6667, 0.4951], ["Ga", 0.3333, 0.1667, 0.4951], ["Ga", 0.5, 0.5, 0.4951], ["Ga", 0.6667, 0.8333, 0.4951], ["Ga", 0.5, 0.0, 0.4951], ["Ga", 0.6667, 0.3333, 0.4951], ["Ga", 0.8333, 0.6667, 0.4951], ["Ga", 0.8333, 0.1667, 0.4951], ["N", 0.1667, 0.6667, 0.4812], ["N", 0.3333, 1.0, 0.4812], ["N", 0.1667, 0.1667, 0.4812], ["N", 0.3333, 0.5, 0.4812], ["N", 0.5, 0.8333, 0.4812], ["N", 0.5, 0.3333, 0.4812], ["N", 0.6667, 0.6667, 0.4812], ["N", 0.8333, 1.0, 0.4812], ["N", 0.6667, 0.1667, 0.4812], ["N", 0.8333, 0.5, 0.4812], ["N", 0.0, 0.8333, 0.4812], ["N", 1.0, 0.3333, 0.4812], ["Ga", 0.1667, 0.6667, 0.4389], ["Ga", 0.3333, 1.0, 0.4389], ["Ga", 0.1667, 0.1667, 0.4389], ["Ga", 0.3333, 0.5, 0.4389], ["Ga", 0.5, 0.8333, 0.4389], ["Ga", 0.5, 0.3333, 0.4389], ["Ga", 0.6667, 0.6667, 0.4389], ["Ga", 0.8333, 1.0, 0.4389], ["Ga", 0.6667, 0.1667, 0.4389], ["Ga", 0.8333, 0.5, 0.4389], ["Ga", 0.0, 0.8333, 0.4389], ["Ga", 1.0, 0.3333, 0.4389], ["N", 0.0, 0.5, 0.425], ["N", 0.1667, 0.8333, 0.425], ["N", 0.0, 0.0, 0.425], ["N", 0.1667, 0.3333, 0.425], ["N", 0.3333, 0.6667, 0.425], ["N", 0.3333, 0.1667, 0.425], ["N", 0.5, 0.5, 0.425], ["N", 0.6667, 0.8333, 0.425], ["N", 0.5, 0.0, 0.425], ["N", 0.6667, 0.3333, 0.425], ["N", 0.8333, 0.6667, 0.425], ["N", 0.8333, 0.1667, 0.425], ["Ga", 0.0, 0.5, 0.3826], ["Ga", 0.1667, 0.8333, 0.3826], ["Ga", 0.0, 0.0, 0.3826], ["Ga", 0.1667, 0.3333, 0.3826], ["Ga", 0.3333, 0.6667, 0.3826], ["Ga", 0.3333, 0.1667, 0.3826], ["Ga", 0.5, 0.5, 0.3826], ["Ga", 0.6667, 0.8333, 0.3826], ["Ga", 0.5, 0.0, 0.3826], ["Ga", 0.6667, 0.3333, 0.3826], ["Ga", 0.8333, 0.6667, 0.3826], ["Ga", 0.8333, 0.1667, 0.3826], ["N", 0.1667, 0.6667, 0.3688], ["N", 0.3333, 1.0, 0.3688], ["N", 0.1667, 0.1667, 0.3688], ["N", 0.3333, 0.5, 0.3688], ["N", 0.5, 0.8333, 0.3688], ["N", 0.5, 0.3333, 0.3688], ["N", 0.6667, 0.6667, 0.3688], ["N", 0.8333, 1.0, 0.3688], ["N", 0.6667, 0.1667, 0.3688], ["N", 0.8333, 0.5, 0.3688], ["N", 0.0, 0.8333, 0.3688], ["N", 1.0, 0.3333, 0.3688], ["H", 0.3333, 1.0, 0.3467], ["H", 0.1667, 0.1667, 0.3467], ["H", 0.3333, 0.5, 0.3467], ["H", 0.5, 0.8333, 0.3467], ["H", 0.6667, 0.6667, 0.3467], ["H", 0.6667, 0.1667, 0.3467], ["H", 0.8333, 0.5, 0.3467], ["H", 0.0, 0.8333, 0.3467], ["H", 1.0, 0.3333, 0.3467], ["Ga", 0.0029, 0.5041, 0.0016], ["Ga", 0.1662, 0.8342, 0.0082], ["Ga", 0.9999, 0.0011, 0.9986], ["Ga", 0.1674, 0.3292, 0.9996], ["Ga", 0.335, 0.6698, 0.999], ["Ga", 0.3313, 0.1664, 0.0023], ["Ga", 0.4929, 0.4947, 0.9993], ["Ga", 0.6673, 0.8323, 0.9991], ["Ga", 0.5052, 0.0054, 0.0013], ["Ga", 0.6666, 0.3392, 0.9999], ["Ga", 0.8343, 0.6688, 0.0022], ["Ga", 0.8382, 0.1736, 0.9993], ["N", 0.1699, 0.6689, 0.0151], ["N", 0.3348, 0.0, 0.015], ["N", 0.1633, 0.1636, 0.015], ["N", 0.3305, 0.5008, 0.013], ["N", 0.5016, 0.8349, 0.0134], ["N", 0.5, 0.3328, 0.0146], ["N", 0.6629, 0.6626, 0.0136], ["N", 0.8326, 0.0025, 0.0128], ["N", 0.6718, 0.1749, 0.0135], ["N", 0.8347, 0.5014, 0.0144], ["N", 0.9999, 0.8352, 0.015], ["N", 0.0055, 0.3383, 0.0138], ["Ga", 0.1676, 0.6653, 0.0575], ["Ga", 0.3354, 0.0017, 0.0576], ["Ga", 0.1655, 0.1661, 0.0567], ["Ga", 0.3329, 0.4998, 0.0558], ["Ga", 0.5005, 0.8331, 0.0559], ["Ga", 0.5009, 0.334, 0.0566], ["Ga", 0.6651, 0.6659, 0.0561], ["Ga", 0.833, 0.0004, 0.0555], ["Ga", 0.6683, 0.1685, 0.0561], ["Ga", 0.8332, 0.4997, 0.0566], ["Ga", 0.9986, 0.8342, 0.0576], ["Ga", 0.001, 0.3333, 0.0562], ["N", 0.0, 0.5, 0.0701], ["N", 0.1667, 0.8333, 0.0701], ["N", 0.0, 0.0, 0.0701], ["N", 0.1667, 0.3333, 0.0701], ["N", 0.3333, 0.6667, 0.0701], ["N", 0.3333, 0.1667, 0.0701], ["N", 0.5, 0.5, 0.0701], ["N", 0.6667, 0.8333, 0.0701], ["N", 0.5, 0.0, 0.0701], ["N", 0.6667, 0.3333, 0.0701], ["N", 0.8333, 0.6667, 0.0701], ["N", 0.8333, 0.1667, 0.0701], ["Ga", 0.0, 0.5, 0.1125], ["Ga", 0.1667, 0.8333, 0.1125], ["Ga", 0.0, 0.0, 0.1125], ["Ga", 0.1667, 0.3333, 0.1125], ["Ga", 0.3333, 0.6667, 0.1125], ["Ga", 0.3333, 0.1667, 0.1125], ["Ga", 0.5, 0.5, 0.1125], ["Ga", 0.6667, 0.8333, 0.1125], ["Ga", 0.5, 0.0, 0.1125], ["Ga", 0.6667, 0.3333, 0.1125], ["Ga", 0.8333, 0.6667, 0.1125], ["Ga", 0.8333, 0.1667, 0.1125], ["N", 0.1667, 0.6667, 0.1263], ["N", 0.3333, 1.0, 0.1263], ["N", 0.1667, 0.1667, 0.1263], ["N", 0.3333, 0.5, 0.1263], ["N", 0.5, 0.8333, 0.1263], ["N", 0.5, 0.3333, 0.1263], ["N", 0.6667, 0.6667, 0.1263], ["N", 0.8333, 1.0, 0.1263], ["N", 0.6667, 0.1667, 0.1263], ["N", 0.8333, 0.5, 0.1263], ["N", 0.0, 0.8333, 0.1263], ["N", 1.0, 0.3333, 0.1263], ["Ga", 0.1667, 0.6667, 0.1687], ["Ga", 0.3333, 1.0, 0.1687], ["Ga", 0.1667, 0.1667, 0.1687], ["Ga", 0.3333, 0.5, 0.1687], ["Ga", 0.5, 0.8333, 0.1687], ["Ga", 0.5, 0.3333, 0.1687], ["Ga", 0.6667, 0.6667, 0.1687], ["Ga", 0.8333, 1.0, 0.1687], ["Ga", 0.6667, 0.1667, 0.1687], ["Ga", 0.8333, 0.5, 0.1687], ["Ga", 0.0, 0.8333, 0.1687], ["Ga", 1.0, 0.3333, 0.1687], ["N", 0.0, 0.5, 0.1826], ["N", 0.1667, 0.8333, 0.1826], ["N", 0.0, 0.0, 0.1826], ["N", 0.1667, 0.3333, 0.1826], ["N", 0.3333, 0.6667, 0.1826], ["N", 0.3333, 0.1667, 0.1826], ["N", 0.5, 0.5, 0.1826], ["N", 0.6667, 0.8333, 0.1826], ["N", 0.5, 0.0, 0.1826], ["N", 0.6667, 0.3333, 0.1826], ["N", 0.8333, 0.6667, 0.1826], ["N", 0.8333, 0.1667, 0.1826], ["Ga", 0.0, 0.5, 0.225], ["Ga", 0.1667, 0.8333, 0.225], ["Ga", 0.0, 0.0, 0.225], ["Ga", 0.1667, 0.3333, 0.225], ["Ga", 0.3333, 0.6667, 0.225], ["Ga", 0.3333, 0.1667, 0.225], ["Ga", 0.5, 0.5, 0.225], ["Ga", 0.6667, 0.8333, 0.225], ["Ga", 0.5, 0.0, 0.225], ["Ga", 0.6667, 0.3333, 0.225], ["Ga", 0.8333, 0.6667, 0.225], ["Ga", 0.8333, 0.1667, 0.225], ["N", 0.1667, 0.6667, 0.2388], ["N", 0.3333, 1.0, 0.2388], ["N", 0.1667, 0.1667, 0.2388], ["N", 0.3333, 0.5, 0.2388], ["N", 0.5, 0.8333, 0.2388], ["N", 0.5, 0.3333, 0.2388], ["N", 0.6667, 0.6667, 0.2388], ["N", 0.8333, 1.0, 0.2388], ["N", 0.6667, 0.1667, 0.2388], ["N", 0.8333, 0.5, 0.2388], ["N", 0.0, 0.8333, 0.2388], ["N", 1.0, 0.3333, 0.2388], ["H", 0.3333, 1.0, 0.2609], ["H", 0.1667, 0.1667, 0.2609], ["H", 0.3333, 0.5, 0.2609], ["H", 0.5, 0.8333, 0.2609], ["H", 0.6667, 0.6667, 0.2609], ["H", 0.6667, 0.1667, 0.2609], ["H", 0.8333, 0.5, 0.2609], ["H", 0.0, 0.8333, 0.2609], ["H", 1.0, 0.3333, 0.2609], ["Al", 0.6764, 0.027, 0.6605], ["O", 0.127, 0.2796, 0.6448], ["O", 0.643, 0.2123, 0.8974], ["O", 0.2481, 0.8902, 0.7472], ["O", 0.9873, 0.7677, 0.8267], ["O", 0.8702, 0.8646, 0.9111], ["O", 0.7518, 0.058, 0.8681], ["O", 0.6502, 0.7975, 0.9599], ["Al", 0.1385, 0.7641, 0.8389], ["O", 0.4137, 0.9459, 0.9097], ["Al", 0.7674, 0.7573, 0.9414], ["Mg", 0.1461, 0.5054, 0.8806], ["O", 0.9375, 0.9706, 0.7989], ["Mg", 0.5068, 0.8492, 0.9402], ["O", 0.5181, 0.5386, 0.6473], ["Al", 0.785, 0.9723, 0.8974], ["Mg", 0.7197, 0.6888, 0.8811], ["O", 0.5336, 0.4978, 0.7413], ["O", 0.6226, 0.4145, 0.694], ["O", 0.1468, 0.6054, 0.8405], ["O", 0.6353, 0.2192, 0.7304], ["O", 0.6777, 0.4151, 0.8585], ["Al", 0.9886, 0.318, 0.6605], ["Al", 0.887, 0.6505, 0.7992], ["O", 0.9877, 0.6934, 0.7678], ["Al", 0.0221, 0.8199, 0.7402], ["O", 0.6865, 0.3802, 0.958], ["Mg", 0.3485, 0.0329, 0.6608], ["O", 0.1713, 0.142, 0.9136], ["O", 0.8539, 0.4785, 0.8069], ["Al", 0.051, 0.9675, 0.9274], ["O", 0.1667, 0.251, 0.7804], ["Al", 0.1913, 0.2352, 0.6769], ["O", 0.9681, 0.9583, 0.9607], ["O", 0.1088, 0.0086, 0.7448], ["Mg", 0.3616, 0.0318, 0.9408], ["Mg", 0.4835, 0.2706, 0.8751], ["O", 0.7663, 0.7765, 0.8419], ["O", 0.3711, 0.3183, 0.8463], ["O", 0.6505, 0.3796, 0.6433], ["Al", 0.7764, 0.466, 0.6704], ["O", 0.9448, 0.1377, 0.9085], ["O", 0.4906, 0.9177, 0.8578], ["O", 0.2901, 0.4909, 0.812], ["O", 0.1757, 0.8351, 0.6497], ["O", 0.7232, 0.6401, 0.7922], ["O", 0.1626, 0.8965, 0.9292], ["O", 0.4863, 0.9816, 0.7933], ["Al", 0.2568, 0.0312, 0.7179], ["O", 0.6686, 0.8415, 0.7795], ["Al", 0.5761, 0.3481, 0.7319], ["Al", 0.8364, 0.9231, 0.7629], ["Mg", 0.9278, 0.4905, 0.7613], ["O", 0.7003, 0.0834, 0.6969], ["O", 0.9725, 0.9328, 0.6478], ["Al", 0.496, 0.7551, 0.8607], ["O", 0.8359, 0.7861, 0.7433], ["O", 0.1884, 0.6707, 0.9063], ["Al", 0.3941, 0.2162, 0.8197], ["O", 0.8854, 0.0947, 0.7577], ["Al", 0.2216, 0.4348, 0.7764], ["Al", 0.9429, 0.9025, 0.8338], ["Al", 0.8326, 0.1957, 0.845], ["O", 0.3906, 0.0106, 0.7001], ["O", 0.5114, 0.7362, 0.8237], ["Mg", 0.1825, 0.6581, 0.666], ["Al", 0.1076, 0.4326, 0.7181], ["Al", 0.4119, 0.5004, 0.7169], ["O", 0.8414, 0.6685, 0.962], ["O", 0.1748, 0.6055, 0.7068], ["O", 0.3593, 0.3705, 0.6894], ["O", 0.048, 0.8064, 0.7035], ["O", 0.5107, 0.906, 0.7384], ["Al", 0.5804, 0.0282, 0.8889], ["Al", 0.6861, 0.358, 0.8218], ["Al", 0.5202, 0.8581, 0.7736], ["Al", 0.4973, 0.3781, 0.6643], ["O", 0.069, 0.2965, 0.6932], ["O", 0.1788, 0.868, 0.868], ["Al", 0.2366, 0.1533, 0.7638], ["O", 0.2557, 0.4483, 0.7388], ["O", 0.6692, 0.5989, 0.9202], ["Al", 0.573, 0.4368, 0.9366], ["Al", 0.3093, 0.9412, 0.7826], ["O", 0.2818, 0.0832, 0.7943], ["Al", 0.5454, 0.0456, 0.7169], ["O", 0.3522, 0.6775, 0.6473], ["O", 0.5143, 0.0249, 0.9622], ["O", 0.9084, 0.3627, 0.8622], ["O", 0.9444, 0.3615, 0.7359], ["O", 0.6444, 0.8522, 0.6503], ["Mg", 0.3121, 0.7522, 0.7321], ["Al", 0.8593, 0.5299, 0.9457], ["Al", 0.2579, 0.6444, 0.8055], ["O", 0.0153, 0.5513, 0.9623], ["Al", 0.5188, 0.0398, 0.8297], ["O", 0.3593, 0.6995, 0.7727], ["Mg", 0.6866, 0.1706, 0.9392], ["O", 0.0477, 0.4861, 0.6447], ["O", 0.3207, 0.6832, 0.9593], ["Al", 0.7072, 0.6081, 0.7531], ["O", 0.4325, 0.1207, 0.845], ["O", 0.3783, 0.2045, 0.7391], ["O", 0.9509, 0.2344, 0.8169], ["O", 0.8766, 0.6441, 0.6543], ["O", 0.5449, 0.3235, 0.8009], ["O", 0.3644, 0.5834, 0.8697], ["Al", 0.4997, 0.6816, 0.6632], ["Al", 0.7986, 0.2604, 0.7135], ["Al", 0.0175, 0.8248, 0.6669], ["O", 0.1003, 0.4218, 0.9226], ["O", 0.1038, 0.501, 0.784], ["O", 0.444, 0.3047, 0.9155], ["O", 0.4495, 0.435, 0.9612], ["O", 0.1549, 0.2806, 0.9604], ["O", 0.8554, 0.4944, 0.9102], ["O", 0.1944, 0.0835, 0.6877], ["Al", 0.2324, 0.8416, 0.9001], ["O", 0.8618, 0.2201, 0.9603], ["Al", 0.6597, 0.7401, 0.8107], ["O", 0.6676, 0.0014, 0.9198], ["Al", 0.0083, 0.2567, 0.9377], ["Mg", 0.0002, 0.4349, 0.8215], ["Al", 0.781, 0.3773, 0.8823], ["Al", 0.1631, 0.5844, 0.9387], ["Al", 0.0838, 0.1703, 0.8827], ["O", 0.1494, 0.3327, 0.8669], ["O", 0.5247, 0.0255, 0.6469], ["O", 0.8364, 0.1644, 0.6455], ["Al", 0.9827, 0.1488, 0.7892], ["O", 0.6877, 0.1947, 0.8281], ["O", 0.856, 0.3695, 0.6825], ["O", 0.6262, 0.7977, 0.8877], ["O", 0.3719, 0.2159, 0.6461], ["Al", 0.3059, 0.4335, 0.8471], ["O", 0.7472, 0.4756, 0.7477], ["O", 0.3151, 0.1467, 0.9635], ["O", 0.4771, 0.6609, 0.7002], ["O", 0.2414, 0.804, 0.8078], ["Al", 0.2967, 0.2656, 0.9406], ["O", 0.0099, 0.0269, 0.8603]]}, "structure_after_r2scan": {"lattice_angstrom": [[9.567, 5.524, 0.0], [-9.567, 5.524, 0.0], [0.0, 0.0, 46.178]], "sites_fractional": [["Ga", 0.0049, 0.498, 0.6064], ["Ga", 0.166, 0.8329, 0.6079], ["Ga", 0.9969, 0.9914, 0.6101], ["Ga", 0.1629, 0.3253, 0.6072], ["Ga", 0.334, 0.6669, 0.6074], ["Ga", 0.3378, 0.1775, 0.6064], ["Ga", 0.503, 0.5063, 0.6069], ["Ga", 0.6687, 0.8371, 0.6092], ["Ga", 0.5011, 0.0012, 0.6071], ["Ga", 0.6636, 0.3366, 0.6061], ["Ga", 0.8385, 0.6632, 0.612], ["Ga", 0.8335, 0.1666, 0.6049], ["N", 0.1695, 0.6692, 0.5937], ["N", 0.3335, 0.0031, 0.5949], ["N", 0.163, 0.1587, 0.5937], ["N", 0.3305, 0.497, 0.594], ["N", 0.5019, 0.8341, 0.5934], ["N", 0.5007, 0.3409, 0.5916], ["N", 0.6751, 0.6724, 0.5958], ["N", 0.834, 0.9986, 0.5942], ["N", 0.6663, 0.1699, 0.5931], ["N", 0.8376, 0.5008, 0.5943], ["N", 0.9988, 0.8264, 0.594], ["N", 0.0004, 0.3306, 0.5922], ["Ga", 0.1674, 0.6676, 0.5515], ["Ga", 0.333, 0.0002, 0.552], ["Ga", 0.1654, 0.1648, 0.5517], ["Ga", 0.3327, 0.4993, 0.5517], ["Ga", 0.5007, 0.8334, 0.5515], ["Ga", 0.4999, 0.3344, 0.5505], ["Ga", 0.6694, 0.6683, 0.5525], ["Ga", 0.8338, 0.9989, 0.5518], ["Ga", 0.6665, 0.1673, 0.5511], ["Ga", 0.8343, 0.5014, 0.552], ["Ga", 0.9993, 0.8319, 0.5522], ["Ga", 0.0004, 0.3332, 0.5507], ["N", 0.0, 0.5, 0.5375], ["N", 0.1667, 0.8333, 0.5375], ["N", 0.0, 0.0, 0.5375], ["N", 0.1667, 0.3333, 0.5375], ["N", 0.3333, 0.6667, 0.5375], ["N", 0.3333, 0.1667, 0.5375], ["N", 0.5, 0.5, 0.5375], ["N", 0.6667, 0.8333, 0.5375], ["N", 0.5, 0.0, 0.5375], ["N", 0.6667, 0.3333, 0.5375], ["N", 0.8333, 0.6667, 0.5375], ["N", 0.8333, 0.1667, 0.5375], ["Ga", 0.0, 0.5, 0.4951], ["Ga", 0.1667, 0.8333, 0.4951], ["Ga", 0.0, 0.0, 0.4951], ["Ga", 0.1667, 0.3333, 0.4951], ["Ga", 0.3333, 0.6667, 0.4951], ["Ga", 0.3333, 0.1667, 0.4951], ["Ga", 0.5, 0.5, 0.4951], ["Ga", 0.6667, 0.8333, 0.4951], ["Ga", 0.5, 0.0, 0.4951], ["Ga", 0.6667, 0.3333, 0.4951], ["Ga", 0.8333, 0.6667, 0.4951], ["Ga", 0.8333, 0.1667, 0.4951], ["N", 0.1667, 0.6667, 0.4812], ["N", 0.3333, 1.0, 0.4812], ["N", 0.1667, 0.1667, 0.4812], ["N", 0.3333, 0.5, 0.4812], ["N", 0.5, 0.8333, 0.4812], ["N", 0.5, 0.3333, 0.4812], ["N", 0.6667, 0.6667, 0.4812], ["N", 0.8333, 1.0, 0.4812], ["N", 0.6667, 0.1667, 0.4812], ["N", 0.8333, 0.5, 0.4812], ["N", 0.0, 0.8333, 0.4812], ["N", 1.0, 0.3333, 0.4812], ["Ga", 0.1667, 0.6667, 0.4389], ["Ga", 0.3333, 1.0, 0.4389], ["Ga", 0.1667, 0.1667, 0.4389], ["Ga", 0.3333, 0.5, 0.4389], ["Ga", 0.5, 0.8333, 0.4389], ["Ga", 0.5, 0.3333, 0.4389], ["Ga", 0.6667, 0.6667, 0.4389], ["Ga", 0.8333, 1.0, 0.4389], ["Ga", 0.6667, 0.1667, 0.4389], ["Ga", 0.8333, 0.5, 0.4389], ["Ga", 0.0, 0.8333, 0.4389], ["Ga", 1.0, 0.3333, 0.4389], ["N", 0.0, 0.5, 0.425], ["N", 0.1667, 0.8333, 0.425], ["N", 0.0, 0.0, 0.425], ["N", 0.1667, 0.3333, 0.425], ["N", 0.3333, 0.6667, 0.425], ["N", 0.3333, 0.1667, 0.425], ["N", 0.5, 0.5, 0.425], ["N", 0.6667, 0.8333, 0.425], ["N", 0.5, 0.0, 0.425], ["N", 0.6667, 0.3333, 0.425], ["N", 0.8333, 0.6667, 0.425], ["N", 0.8333, 0.1667, 0.425], ["Ga", 0.0, 0.5, 0.3826], ["Ga", 0.1667, 0.8333, 0.3826], ["Ga", 0.0, 0.0, 0.3826], ["Ga", 0.1667, 0.3333, 0.3826], ["Ga", 0.3333, 0.6667, 0.3826], ["Ga", 0.3333, 0.1667, 0.3826], ["Ga", 0.5, 0.5, 0.3826], ["Ga", 0.6667, 0.8333, 0.3826], ["Ga", 0.5, 0.0, 0.3826], ["Ga", 0.6667, 0.3333, 0.3826], ["Ga", 0.8333, 0.6667, 0.3826], ["Ga", 0.8333, 0.1667, 0.3826], ["N", 0.1667, 0.6667, 0.3688], ["N", 0.3333, 1.0, 0.3688], ["N", 0.1667, 0.1667, 0.3688], ["N", 0.3333, 0.5, 0.3688], ["N", 0.5, 0.8333, 0.3688], ["N", 0.5, 0.3333, 0.3688], ["N", 0.6667, 0.6667, 0.3688], ["N", 0.8333, 1.0, 0.3688], ["N", 0.6667, 0.1667, 0.3688], ["N", 0.8333, 0.5, 0.3688], ["N", 0.0, 0.8333, 0.3688], ["N", 1.0, 0.3333, 0.3688], ["H", 0.3333, 1.0, 0.3467], ["H", 0.1667, 0.1667, 0.3467], ["H", 0.3333, 0.5, 0.3467], ["H", 0.5, 0.8333, 0.3467], ["H", 0.6667, 0.6667, 0.3467], ["H", 0.6667, 0.1667, 0.3467], ["H", 0.8333, 0.5, 0.3467], ["H", 0.0, 0.8333, 0.3467], ["H", 1.0, 0.3333, 0.3467], ["Ga", 0.0012, 0.5027, 0.0013], ["Ga", 0.1654, 0.8331, 0.0072], ["Ga", 0.9984, 0.9999, 0.9978], ["Ga", 0.1661, 0.3277, 0.9992], ["Ga", 0.3334, 0.6684, 0.9985], ["Ga", 0.3303, 0.1656, 0.0015], ["Ga", 0.4918, 0.4942, 0.9991], ["Ga", 0.6659, 0.8313, 0.9989], ["Ga", 0.5041, 0.0045, 0.0012], ["Ga", 0.6649, 0.3385, 0.9995], ["Ga", 0.8337, 0.6679, 0.0018], ["Ga", 0.837, 0.1727, 0.999], ["N", 0.1685, 0.6677, 0.0149], ["N", 0.3336, 0.9994, 0.0148], ["N", 0.1623, 0.1623, 0.0147], ["N", 0.3292, 0.4998, 0.0129], ["N", 0.5002, 0.8335, 0.0133], ["N", 0.4987, 0.3319, 0.0144], ["N", 0.6625, 0.6619, 0.0135], ["N", 0.8317, 0.0018, 0.0127], ["N", 0.6711, 0.1745, 0.0135], ["N", 0.8334, 0.5004, 0.0143], ["N", 0.9994, 0.8347, 0.0147], ["N", 0.0047, 0.3374, 0.0136], ["Ga", 0.1675, 0.6654, 0.0572], ["Ga", 0.3349, 0.0015, 0.0573], ["Ga", 0.1654, 0.1659, 0.0562], ["Ga", 0.3326, 0.4997, 0.0555], ["Ga", 0.5002, 0.8329, 0.0557], ["Ga", 0.5006, 0.3338, 0.0563], ["Ga", 0.6651, 0.6657, 0.0558], ["Ga", 0.833, 0.0004, 0.0552], ["Ga", 0.6683, 0.1687, 0.0559], ["Ga", 0.8329, 0.4995, 0.0564], ["Ga", 0.9986, 0.8343, 0.0571], ["Ga", 0.001, 0.3333, 0.0559], ["N", 0.0, 0.5, 0.0701], ["N", 0.1667, 0.8333, 0.0701], ["N", 0.0, 0.0, 0.0701], ["N", 0.1667, 0.3333, 0.0701], ["N", 0.3333, 0.6667, 0.0701], ["N", 0.3333, 0.1667, 0.0701], ["N", 0.5, 0.5, 0.0701], ["N", 0.6667, 0.8333, 0.0701], ["N", 0.5, 0.0, 0.0701], ["N", 0.6667, 0.3333, 0.0701], ["N", 0.8333, 0.6667, 0.0701], ["N", 0.8333, 0.1667, 0.0701], ["Ga", 0.0, 0.5, 0.1125], ["Ga", 0.1667, 0.8333, 0.1125], ["Ga", 0.0, 0.0, 0.1125], ["Ga", 0.1667, 0.3333, 0.1125], ["Ga", 0.3333, 0.6667, 0.1125], ["Ga", 0.3333, 0.1667, 0.1125], ["Ga", 0.5, 0.5, 0.1125], ["Ga", 0.6667, 0.8333, 0.1125], ["Ga", 0.5, 0.0, 0.1125], ["Ga", 0.6667, 0.3333, 0.1125], ["Ga", 0.8333, 0.6667, 0.1125], ["Ga", 0.8333, 0.1667, 0.1125], ["N", 0.1667, 0.6667, 0.1263], ["N", 0.3333, 1.0, 0.1263], ["N", 0.1667, 0.1667, 0.1263], ["N", 0.3333, 0.5, 0.1263], ["N", 0.5, 0.8333, 0.1263], ["N", 0.5, 0.3333, 0.1263], ["N", 0.6667, 0.6667, 0.1263], ["N", 0.8333, 1.0, 0.1263], ["N", 0.6667, 0.1667, 0.1263], ["N", 0.8333, 0.5, 0.1263], ["N", 0.0, 0.8333, 0.1263], ["N", 1.0, 0.3333, 0.1263], ["Ga", 0.1667, 0.6667, 0.1687], ["Ga", 0.3333, 1.0, 0.1687], ["Ga", 0.1667, 0.1667, 0.1687], ["Ga", 0.3333, 0.5, 0.1687], ["Ga", 0.5, 0.8333, 0.1687], ["Ga", 0.5, 0.3333, 0.1687], ["Ga", 0.6667, 0.6667, 0.1687], ["Ga", 0.8333, 1.0, 0.1687], ["Ga", 0.6667, 0.1667, 0.1687], ["Ga", 0.8333, 0.5, 0.1687], ["Ga", 0.0, 0.8333, 0.1687], ["Ga", 1.0, 0.3333, 0.1687], ["N", 0.0, 0.5, 0.1826], ["N", 0.1667, 0.8333, 0.1826], ["N", 0.0, 0.0, 0.1826], ["N", 0.1667, 0.3333, 0.1826], ["N", 0.3333, 0.6667, 0.1826], ["N", 0.3333, 0.1667, 0.1826], ["N", 0.5, 0.5, 0.1826], ["N", 0.6667, 0.8333, 0.1826], ["N", 0.5, 0.0, 0.1826], ["N", 0.6667, 0.3333, 0.1826], ["N", 0.8333, 0.6667, 0.1826], ["N", 0.8333, 0.1667, 0.1826], ["Ga", 0.0, 0.5, 0.225], ["Ga", 0.1667, 0.8333, 0.225], ["Ga", 0.0, 0.0, 0.225], ["Ga", 0.1667, 0.3333, 0.225], ["Ga", 0.3333, 0.6667, 0.225], ["Ga", 0.3333, 0.1667, 0.225], ["Ga", 0.5, 0.5, 0.225], ["Ga", 0.6667, 0.8333, 0.225], ["Ga", 0.5, 0.0, 0.225], ["Ga", 0.6667, 0.3333, 0.225], ["Ga", 0.8333, 0.6667, 0.225], ["Ga", 0.8333, 0.1667, 0.225], ["N", 0.1667, 0.6667, 0.2388], ["N", 0.3333, 1.0, 0.2388], ["N", 0.1667, 0.1667, 0.2388], ["N", 0.3333, 0.5, 0.2388], ["N", 0.5, 0.8333, 0.2388], ["N", 0.5, 0.3333, 0.2388], ["N", 0.6667, 0.6667, 0.2388], ["N", 0.8333, 1.0, 0.2388], ["N", 0.6667, 0.1667, 0.2388], ["N", 0.8333, 0.5, 0.2388], ["N", 0.0, 0.8333, 0.2388], ["N", 1.0, 0.3333, 0.2388], ["H", 0.3333, 1.0, 0.2609], ["H", 0.1667, 0.1667, 0.2609], ["H", 0.3333, 0.5, 0.2609], ["H", 0.5, 0.8333, 0.2609], ["H", 0.6667, 0.6667, 0.2609], ["H", 0.6667, 0.1667, 0.2609], ["H", 0.8333, 0.5, 0.2609], ["H", 0.0, 0.8333, 0.2609], ["H", 1.0, 0.3333, 0.2609], ["Al", 0.6648, 0.0234, 0.661], ["O", 0.1137, 0.2746, 0.645], ["O", 0.6316, 0.2071, 0.8979], ["O", 0.2326, 0.8888, 0.7478], ["O", 0.9717, 0.7646, 0.8269], ["O", 0.8628, 0.864, 0.9104], ["O", 0.7401, 0.052, 0.8681], ["O", 0.6465, 0.7954, 0.9598], ["Al", 0.1209, 0.7596, 0.8396], ["O", 0.4034, 0.9363, 0.9102], ["Al", 0.7668, 0.7589, 0.9416], ["Mg", 0.1286, 0.5004, 0.8805], ["O", 0.9201, 0.9655, 0.7985], ["Mg", 0.502, 0.8423, 0.9392], ["O", 0.5088, 0.5366, 0.6471], ["Al", 0.7758, 0.9707, 0.8976], ["Mg", 0.7096, 0.691, 0.8816], ["O", 0.5174, 0.4936, 0.7413], ["O", 0.6089, 0.4097, 0.694], ["O", 0.127, 0.6, 0.8407], ["O", 0.6185, 0.2149, 0.7304], ["O", 0.6631, 0.4099, 0.8587], ["Al", 0.9749, 0.3155, 0.6612], ["Al", 0.871, 0.6468, 0.7997], ["O", 0.9685, 0.6902, 0.7677], ["Al", 0.0028, 0.8172, 0.7403], ["O", 0.6812, 0.3807, 0.958], ["Mg", 0.337, 0.0313, 0.6614], ["O", 0.165, 0.1412, 0.913], ["O", 0.837, 0.4743, 0.807], ["Al", 0.0446, 0.967, 0.9266], ["O", 0.1478, 0.2471, 0.7797], ["Al", 0.1767, 0.2335, 0.678], ["O", 0.9596, 0.9548, 0.96], ["O", 0.0922, 0.006, 0.7445], ["Mg", 0.3553, 0.0251, 0.9412], ["Mg", 0.4676, 0.2708, 0.8744], ["O", 0.7544, 0.7776, 0.8425], ["O", 0.3583, 0.3204, 0.8456], ["O", 0.6422, 0.3804, 0.6431], ["Al", 0.7642, 0.4629, 0.6708], ["O", 0.9373, 0.1346, 0.9082], ["O", 0.4772, 0.9152, 0.8582], ["O", 0.2717, 0.4886, 0.812], ["O", 0.1657, 0.8325, 0.6494], ["O", 0.708, 0.6381, 0.7926], ["O", 0.1554, 0.8952, 0.9296], ["O", 0.468, 0.978, 0.7938], ["Al", 0.2403, 0.0267, 0.7183], ["O", 0.6495, 0.8369, 0.78], ["Al", 0.5594, 0.344, 0.7324], ["Al", 0.8153, 0.9176, 0.7629], ["Mg", 0.9094, 0.4862, 0.7617], ["O", 0.6843, 0.0793, 0.6972], ["O", 0.9616, 0.926, 0.6468], ["Al", 0.4806, 0.7515, 0.8616], ["O", 0.816, 0.782, 0.7429], ["O", 0.1737, 0.665, 0.9066], ["Al", 0.3784, 0.2144, 0.8195], ["O", 0.8656, 0.089, 0.7574], ["Al", 0.2039, 0.431, 0.7767], ["Al", 0.9302, 0.9011, 0.8336], ["Al", 0.8163, 0.1896, 0.8449], ["O", 0.3742, 0.0046, 0.7005], ["O", 0.4979, 0.73, 0.825], ["Mg", 0.1738, 0.6554, 0.6663], ["Al", 0.0919, 0.4308, 0.7187], ["Al", 0.3964, 0.4981, 0.7171], ["O", 0.8407, 0.6684, 0.9617], ["O", 0.1608, 0.603, 0.7069], ["O", 0.346, 0.3699, 0.6891], ["O", 0.0344, 0.805, 0.7037], ["O", 0.4939, 0.9, 0.7387], ["Al", 0.5708, 0.0234, 0.8893], ["Al", 0.6705, 0.3527, 0.8219], ["Al", 0.5021, 0.8547, 0.7742], ["Al", 0.4855, 0.3759, 0.6646], ["O", 0.0564, 0.2957, 0.6936], ["O", 0.1644, 0.8628, 0.8689], ["Al", 0.2196, 0.1501, 0.7637], ["O", 0.2405, 0.4474, 0.739], ["O", 0.6662, 0.6002, 0.9205], ["Al", 0.5672, 0.4374, 0.9364], ["Al", 0.291, 0.9381, 0.7834], ["O", 0.2649, 0.0813, 0.7944], ["Al", 0.5288, 0.0404, 0.7176], ["O", 0.3431, 0.6742, 0.6471], ["O", 0.5102, 0.0235, 0.9623], ["O", 0.8919, 0.3563, 0.8621], ["O", 0.9277, 0.3591, 0.7359], ["O", 0.6346, 0.8498, 0.6501], ["Mg", 0.2923, 0.7494, 0.7332], ["Al", 0.8544, 0.5279, 0.9453], ["Al", 0.2369, 0.6404, 0.8056], ["O", 0.0097, 0.5473, 0.962], ["Al", 0.5011, 0.0361, 0.8302], ["O", 0.341, 0.6975, 0.7734], ["Mg", 0.6807, 0.1692, 0.9393], ["O", 0.0385, 0.4832, 0.6448], ["O", 0.3158, 0.6808, 0.9589], ["Al", 0.6901, 0.6038, 0.7537], ["O", 0.4151, 0.1183, 0.845], ["O", 0.3612, 0.2015, 0.7389], ["O", 0.9312, 0.2286, 0.8163], ["O", 0.868, 0.6402, 0.6541], ["O", 0.5302, 0.3181, 0.8007], ["O", 0.3466, 0.581, 0.8702], ["Al", 0.4906, 0.679, 0.6634], ["Al", 0.7821, 0.2559, 0.7139], ["Al", 0.0063, 0.8208, 0.667], ["O", 0.0953, 0.4177, 0.9226], ["O", 0.0855, 0.4971, 0.7838], ["O", 0.4366, 0.3103, 0.9148], ["O", 0.4447, 0.4344, 0.9613], ["O", 0.1488, 0.2759, 0.9602], ["O", 0.8467, 0.4895, 0.9099], ["O", 0.1828, 0.0823, 0.6875], ["Al", 0.2218, 0.8365, 0.9006], ["O", 0.8569, 0.2178, 0.9601], ["Al", 0.6464, 0.739, 0.8115], ["O", 0.6612, 0.0009, 0.9202], ["Al", 0.0025, 0.2528, 0.9375], ["Mg", 0.9824, 0.4294, 0.8214], ["Al", 0.7658, 0.3714, 0.8824], ["Al", 0.1574, 0.5802, 0.9385], ["Al", 0.0755, 0.1691, 0.8821], ["O", 0.1338, 0.3298, 0.8662], ["O", 0.5138, 0.0216, 0.6468], ["O", 0.8244, 0.1613, 0.6455], ["Al", 0.9644, 0.1439, 0.7887], ["O", 0.6706, 0.189, 0.8285], ["O", 0.8413, 0.3631, 0.6824], ["O", 0.6104, 0.7946, 0.8889], ["O", 0.3653, 0.2144, 0.6458], ["Al", 0.2912, 0.4338, 0.847], ["O", 0.7302, 0.472, 0.7477], ["O", 0.3124, 0.1459, 0.9627], ["O", 0.466, 0.6578, 0.7001], ["O", 0.222, 0.8003, 0.8083], ["Al", 0.2907, 0.2638, 0.9401], ["O", 0.0049, 0.0274, 0.8595]]}, "definitions": "The barrier for holes is the channel's valence edge less the insulator's, and that for electrons is the insulator's conduction edge less the channel's. By our own rule, the glass's valence edge passes over one filled level for every 20 anions, which in oxides usually puts it 0.2 to 0.7 eV under the highest, and with nitrogen can put it further. Its conduction edge passes over up to as many empty levels that are spread over fewer than ten atoms.", "run_times": ["r²SCAN and HSE06 on the channel's crystal (4 atoms): 11 s on 16 vCPUs (Intel Xeon).", "melt, quench and vibrations of the glass with PET-MAD, 6 runs (120 atoms): 1,024 to 1,135 s each on 4 vCPUs (Intel Xeon).", "r²SCAN relaxation of the glass in the DFT code, 6 runs (120 atoms): 125 to 513 s each on 16 vCPUs (AMD EPYC, Intel Xeon).", "levels of the glass in the DFT code, once with HSE06 and twice with dielectric-dependent PBE0, 6 runs (120 atoms): 179 to 343 s each on 16 vCPUs (AMD EPYC, Intel Xeon).", "melt and quench of the insulator on the channel with PET-MAD, 10 runs (309 atoms): 1,320 to 1,928 s each on 16 vCPUs (AMD EPYC).", "r²SCAN relaxation of the stack in the DFT code, 10 runs (399 atoms): 326 to 770 s each on 16 vCPUs (AMD EPYC, Intel Xeon)."]}